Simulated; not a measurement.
{"formula": "AgMg2InSe4", "space_group": "I-42m", "property": "point defect", "of": {"defect": "Ag vacancy"}, "method": {"name": "HSE06 supercell at one k-point, with the atoms held where r²SCAN+rVV10 left them after a search in PBEsol, and corrected for its size", "program": "VASP 6.6.1, with our DFT code for the band gap and the permittivities, and pydefect 0.10.1 for the correction", "known_error": "This sort of defect wasn't checked systematically, but donors' levels deeper than 0.1 eV were 0.3 eV from measured ones on average, and anion vacancies' 0.5 eV; it binds localised holes less deeply than our study in r²SCAN, by up to 2 eV in the widest gaps."}, "notes": ["Charges from +1 to −1 were calculated, in a supercell of 48 atoms whose images lie 11.2 Å apart. There, at one mean-value k-point, away from Γ, VASP relaxed eight defect structures with PBEsol, and then, with r²SCAN+rVV10, the best at each charge that the defect held. A relaxation stops, often at its first step in the second functional, once it is predicted to gain under 4 meV more in the first or 8 meV in the second, and that gain is counted. One that runs out of steps may have up to 50 meV left. The size correction (after Kumagai and Oba) uses a static permittivity of 8.0 to 8.3 by axis.", "Only the nearest neighbours are listed, so longer bonds may be left out.", "The remaining notes are on the crystal's structure and ground state.", "r²SCAN+rVV10 puts Cu's and Ag's filled d levels too high, so such a compound's gap is typically 0.6 to 1.1 eV too narrow, and can close."], "caution": "Some of these results are doubtful; see the notes after them.", "values": {"host_band_gap_eV": 2.21, "stable_charges": null, "transition_levels": [{"charges": "+1/-1", "above_valence_band_eV": null, "below_conduction_band_eV": null}]}, "structure": {"cell": {"a": 6.051, "c": 11.708}, "sites": [["Ag", "2a", 0, 0, 0], ["Mg", "4d", 0, 0.5, 0.25], ["In", "2b", 0, 0, 0.5], ["Se", "8i", 0.2457, 0.2457, 0.371]], "relaxed_in": "r²SCAN+rVV10", "starting_structure": "a calculated one from the Alexandria database"}, "ground_state": {"method": "r²SCAN+rVV10", "program": "our DFT code", "energy_above_hull_meV_per_atom": 17, "magnetic_order": "none"}, "notes_on_the_results": {"notes": ["VASP then ran HSE06 on three of the defect's structures and on the perfect cell, with the atoms held. Those are the states that were stable in r²SCAN or might become so, and the hybrid hasn't tested any other charge. The valence-band top is the perfect cell's highest level, moved by r²SCAN's step from its k-point to the true top, and the gap of 2.2 eV is HSE06's by our DFT code.", "As the Fermi level rises through the gap, the defect's charge seems to go from +1 to −1. (+1/−1) isn't settled: at a charge of 0, the study in r²SCAN, with self-interaction taken out, traps its hole, and the hybrid binds it less than that study does, and by under 0.6 eV if at all, on a structure from that study. Whatever that state's energy, the charges +1 and −1 cross 0.23 eV above the valence-band top and 1.98 eV below the conduction-band bottom, so the acceptor level is at least that deep. The charge of +1 may not be stable at all, since the state at a charge of 0 may lie lower.", "Counting from the valence-band top, the study from r²SCAN+rVV10's energies, in the same gap, has (0/−1) at 0.42 eV. That study's energy at a charge of 0 isn't plain r²SCAN's, whose self-interaction tends to spread a carrier. The trapped hole's energy is taken from its orbital, as calculated in the same structure without that carrier.", "At a charge of −1, its 4 nearest Se (at first 2.65 Å away) move about 0.15 Å inwards. At a charge of +1, one Mg atom nearby moves 1.1 Å away from the site, and then has 3 Se at 2.47 to 2.52 Å, while one other Mg atom moves 0.9 Å away from the site.", "With self-interaction taken out, the study in r²SCAN traps a hole 0.42 eV from the valence-band top, at a charge of 0. Methods can differ by half an eV or more on such a carrier, even on one structure.", "These further numbers aren't settled. A state at a charge of 0 isn't counted, since a carrier is bound less than in r²SCAN with its self-interaction taken out. If it is counted, then by HSE06's own states, at +1, 0 and −1, the metastable (0/−1) lies 0.15 eV above the valence-band top. The energy of so spread a hole depends on the cell. At its one k-point, the perfect crystal's highest filled level lies 0.05 eV below the valence-band top, and the hole gains up to 0.10 eV by exchange with itself.", "No starting structure put a second hole into the first one's distortion, so a state with two may lie lower than any here, which would deepen its level or add one."]}, "run_times": {"this_property": ["Our DFT code, r²SCAN single point, 2 runs (8 atoms): 8 s (75 k-points) and 13 s (200 k-points) on 4 vCPUs (AMD EPYC).", "Our DFT code, r²SCAN single point with band energies, 3 runs (8 atoms): from 8 s (75 k-points, bands at 3 k-points) to 15 s (75 k-points, bands at 49 k-points) on 4 vCPUs (AMD EPYC), summing to 34 s.", "Our DFT code, HSE06 single point (8 atoms, 75 k-points): 34 s on 16 vCPUs (AMD EPYC).", "Our DFT code, r²SCAN DFPT Γ-point phonons, permittivity and Born charges with their ground state (8 atoms, 75 k-points, further k-points of its own for the field's response): 42 s on 16 vCPUs (AMD EPYC).", "pydefect, finite-size charge corrections, 12 runs: 2 to 4 s each on 4 vCPUs (AMD EPYC), summing to 31 s.", "Its runs, timed or not, include those on the perfect crystal, and the semilocal search for the defect's structures."]}}